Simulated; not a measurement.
{"series": "Water molecules in amorphous Ga–Zn oxide (Ga:Zn = 1:2)", "what_changes": "the site", "about": "These values are gathered from the members' own records, and the series may have further members that aren't given here. A pair of members is compared in the methods that have both. The methods disagree on it if two put it in opposite orders, each by more than any stated margin, and it's otherwise too close to tell if one is within that margin. Signs are counted likewise. A percentage is null where the mean size is within the margin. Agreement between methods doesn't show that they're right.", "quantities": [{"quantity": "the formation energy at charge 0, as two hydroxyls, in eV", "methods_and_checks": ["Plane-wave PAW DFT in our DFT code, in periodic amorphous cells of about 72 metal atoms that a learned potential quenched and r²SCAN relaxed. r²SCAN found the structures, and the hybrids are single points there. DD-PBE0 has 1/ε∞ of exact exchange, and HISS is a double range-separated hybrid. Each site is an O that was chosen beside its cell's widest void. \"HSE06, relaxed\" is no single point, but has each structure converged again in HSE06. At each charge DFT relaxed starting structures about the site. Where a first round of those gave a form of the wanted sort, with an even number of electrons, a learned potential proposed more. The lowest form of that sort was taken, which needn't be the lowest in the cell. Where hops were searched, it then settled, step by step, into any lower minimum that it reaches with its charge kept, either over less than 0.2 eV or, if that minimum is no hop away, by a way no higher than its lowest hop. The film wasn't annealed about it. Only the neutral molecule was searched, whole or split into two hydroxyls. For those, each H in turn was also tried on every O within 6 Å of the chosen one, so they needn't be neighbours. The first starts lay within about 3.5 Å of the chosen O, and were followed wherever they relaxed to. No dispersion correction was added, which would lower a molecule's energy in the film. Its turning and rattling are treated as harmonic vibrations, which is crude in a wide void. A formation energy counts from the free molecule at rest. A site that has no such form, as one that traps nothing, has no value. At 30 sites of ten such defects in three compositions, r²SCAN's search was repeated with up to twice the starts and other random shakes. Of their 55 forms, 51 kept their energy within 0.05 eV. The other four differed by 0.3 to 0.5 eV (20 to 35% of r²SCAN's mean gap), two each way, so a search can miss a lower form. In cells four times as large, relaxed again in r²SCAN at the lower cutoff and with no new search, 55 formation energies moved by 0.13 eV, and 39 levels by 0.12 (root mean squares; both about 9% of that gap). Those of charged added O, of two holes and of two trapped electrons moved by up to 0.5. At the same structures, 16 r²SCAN levels differed in VASP by 0.04 eV, and 47 formation energies by 0.08 (root mean squares; 3 and 6% of that gap). No energy or level of this defect in an amorphous film was compared with a measurement, so those and their trends with composition are unchecked. In crystals, the enthalpies of making Zn(OH)₂, GaOOH and In(OH)₃ from their metals' oxides and water vapour were compared with measured ones, at 298 K and with r²SCAN's harmonic modes. HSE06's were 20% off (0.14 eV for each H₂O; a root mean square), within our bar of 0.2 eV, DD-PBE0's 19%, HISS's 18% and r²SCAN's 6%. HSE06's changes between metals were off by 97% of the measured changes (0.2 eV), which misses our bar of 50%, mostly as it binds GaOOH's water too weakly. The other hybrids' were about as far off, and r²SCAN's by 25%."], "members": [{"member": "cell 1, site 110", "r²SCAN": -2.0, "HSE06": -1.73, "DD-PBE0": -1.81, "HISS": -1.91, "HSE06, relaxed": -1.73}, {"member": "cell 2, site 140", "note": "Its defect led to a lower form of the cell.", "r²SCAN": -0.9, "HSE06": -0.6, "DD-PBE0": -0.66, "HISS": -0.71, "HSE06, relaxed": -0.6}, {"member": "cell 3, site 99", "note": "Its defect led to a lower form of the cell.", "r²SCAN": -1.53, "HSE06": -1.23, "DD-PBE0": -1.28, "HISS": -1.33, "HSE06, relaxed": -1.22}, {"member": "cell 4, site 80", "r²SCAN": -1.31, "HSE06": -1.09, "DD-PBE0": -1.2, "HISS": -1.43, "HSE06, relaxed": -1.09}, {"member": "cell 5, site 115", "r²SCAN": -1.33, "HSE06": -1.09, "DD-PBE0": -1.11, "HISS": -1.19, "HSE06, relaxed": -1.09}, {"member": "cell 6, site 88", "r²SCAN": -1.09, "HSE06": -0.8, "DD-PBE0": -0.8, "HISS": -0.78, "HSE06, relaxed": -0.8}, {"member": "cell 7, site 93", "note": "Its defect led to a lower form of the cell.", "r²SCAN": -1.65, "HSE06": -1.3, "DD-PBE0": -1.32, "HISS": -1.37, "HSE06, relaxed": -1.3}], "agreement": {"margin": 0.05, "all methods": {"on_each_member's_sign": {"agree": 7, "disagree": 0}, "on_each_pair's_order": {"agree": 17, "disagree": 2, "too_close_to_tell": 2}}, "HSE06 against r²SCAN": {"on_each_member's_sign": {"agree": 7, "disagree": 0}, "on_each_pair's_order": {"agree": 20, "disagree": 0, "too_close_to_tell": 1}, "mean_difference": 0.281, "mean_absolute_difference_as_percent_of_the_mean_size": 20.1, "mean_absolute_difference_in_changes_between_members_as_percent_of_their_mean_size": 11.6}, "DD-PBE0 against r²SCAN": {"on_each_member's_sign": {"agree": 7, "disagree": 0}, "on_each_pair's_order": {"agree": 19, "disagree": 0, "too_close_to_tell": 2}, "mean_difference": 0.233, "mean_absolute_difference_as_percent_of_the_mean_size": 16.6, "mean_absolute_difference_in_changes_between_members_as_percent_of_their_mean_size": 19.2}, "HISS against r²SCAN": {"on_each_member's_sign": {"agree": 7, "disagree": 0}, "on_each_pair's_order": {"agree": 17, "disagree": 2, "too_close_to_tell": 2}, "mean_difference": 0.156, "mean_absolute_difference_as_percent_of_the_mean_size": 13.6, "mean_absolute_difference_in_changes_between_members_as_percent_of_their_mean_size": 37.3}, "HSE06, relaxed against r²SCAN": {"on_each_member's_sign": {"agree": 7, "disagree": 0}, "on_each_pair's_order": {"agree": 20, "disagree": 0, "too_close_to_tell": 1}, "mean_difference": 0.283, "mean_absolute_difference_as_percent_of_the_mean_size": 20.2, "mean_absolute_difference_in_changes_between_members_as_percent_of_their_mean_size": 12.1}}}, {"quantity": "the formation energy at charge 0, as a whole molecule, in eV", "methods_and_checks": ["Plane-wave PAW DFT in our DFT code, in periodic amorphous cells of about 72 metal atoms that a learned potential quenched and r²SCAN relaxed. r²SCAN found the structures, and the hybrids are single points there. DD-PBE0 has 1/ε∞ of exact exchange, and HISS is a double range-separated hybrid. Each site is an O that was chosen beside its cell's widest void. \"HSE06, relaxed\" is no single point, but has each structure converged again in HSE06. At each charge DFT relaxed starting structures about the site. Where a first round of those gave a form of the wanted sort, with an even number of electrons, a learned potential proposed more. The lowest form of that sort was taken, which needn't be the lowest in the cell. Where hops were searched, it then settled, step by step, into any lower minimum that it reaches with its charge kept, either over less than 0.2 eV or, if that minimum is no hop away, by a way no higher than its lowest hop. The film wasn't annealed about it. Only the neutral molecule was searched, whole or split into two hydroxyls. For those, each H in turn was also tried on every O within 6 Å of the chosen one, so they needn't be neighbours. The first starts lay within about 3.5 Å of the chosen O, and were followed wherever they relaxed to. No dispersion correction was added, which would lower a molecule's energy in the film. Its turning and rattling are treated as harmonic vibrations, which is crude in a wide void. A formation energy counts from the free molecule at rest. A site that has no such form, as one that traps nothing, has no value. At 30 sites of ten such defects in three compositions, r²SCAN's search was repeated with up to twice the starts and other random shakes. Of their 55 forms, 51 kept their energy within 0.05 eV. The other four differed by 0.3 to 0.5 eV (20 to 35% of r²SCAN's mean gap), two each way, so a search can miss a lower form. In cells four times as large, relaxed again in r²SCAN at the lower cutoff and with no new search, 55 formation energies moved by 0.13 eV, and 39 levels by 0.12 (root mean squares; both about 9% of that gap). Those of charged added O, of two holes and of two trapped electrons moved by up to 0.5. At the same structures, 16 r²SCAN levels differed in VASP by 0.04 eV, and 47 formation energies by 0.08 (root mean squares; 3 and 6% of that gap). No energy or level of this defect in an amorphous film was compared with a measurement, so those and their trends with composition are unchecked. In crystals, the enthalpies of making Zn(OH)₂, GaOOH and In(OH)₃ from their metals' oxides and water vapour were compared with measured ones, at 298 K and with r²SCAN's harmonic modes. HSE06's were 20% off (0.14 eV for each H₂O; a root mean square), within our bar of 0.2 eV, DD-PBE0's 19%, HISS's 18% and r²SCAN's 6%. HSE06's changes between metals were off by 97% of the measured changes (0.2 eV), which misses our bar of 50%, mostly as it binds GaOOH's water too weakly. The other hybrids' were about as far off, and r²SCAN's by 25%."], "members": [{"member": "cell 1, site 110", "r²SCAN": -1.26, "HSE06": -1.01, "DD-PBE0": -1.03, "HISS": -1.11, "HSE06, relaxed": -1.01}, {"member": "cell 2, site 140", "note": "Its defect led to a lower form of the cell.", "r²SCAN": -0.54, "HSE06": -0.18, "DD-PBE0": -0.19, "HISS": -0.2, "HSE06, relaxed": -0.18}, {"member": "cell 3, site 99", "note": "Its defect led to a lower form of the cell.", "r²SCAN": -1.02, "HSE06": -0.71, "DD-PBE0": -0.74, "HISS": -0.8, "HSE06, relaxed": -0.71}, {"member": "cell 4, site 80", "r²SCAN": -1.09, "HSE06": -0.87, "DD-PBE0": -0.89, "HISS": -0.95, "HSE06, relaxed": -0.87}, {"member": "cell 5, site 115", "r²SCAN": -1.11, "HSE06": -0.84, "DD-PBE0": -0.87, "HISS": -0.92, "HSE06, relaxed": -0.84}, {"member": "cell 6, site 88", "r²SCAN": -0.93, "HSE06": -0.66, "DD-PBE0": -0.66, "HISS": -0.68, "HSE06, relaxed": -0.66}, {"member": "cell 7, site 93", "note": "Its defect led to a lower form of the cell.", "r²SCAN": -0.93, "HSE06": -0.58, "DD-PBE0": -0.56, "HISS": -0.52, "HSE06, relaxed": -0.58}], "agreement": {"margin": 0.05, "all methods": {"on_each_member's_sign": {"agree": 7, "disagree": 0}, "on_each_pair's_order": {"agree": 18, "disagree": 0, "too_close_to_tell": 3}}, "HSE06 against r²SCAN": {"on_each_member's_sign": {"agree": 7, "disagree": 0}, "on_each_pair's_order": {"agree": 18, "disagree": 0, "too_close_to_tell": 3}, "mean_difference": 0.29, "mean_absolute_difference_as_percent_of_the_mean_size": 29.5, "mean_absolute_difference_in_changes_between_members_as_percent_of_their_mean_size": 24.6}, "DD-PBE0 against r²SCAN": {"on_each_member's_sign": {"agree": 7, "disagree": 0}, "on_each_pair's_order": {"agree": 19, "disagree": 0, "too_close_to_tell": 2}, "mean_difference": 0.277, "mean_absolute_difference_as_percent_of_the_mean_size": 28.2, "mean_absolute_difference_in_changes_between_members_as_percent_of_their_mean_size": 29.5}, "HISS against r²SCAN": {"on_each_member's_sign": {"agree": 7, "disagree": 0}, "on_each_pair's_order": {"agree": 19, "disagree": 0, "too_close_to_tell": 2}, "mean_difference": 0.243, "mean_absolute_difference_as_percent_of_the_mean_size": 24.7, "mean_absolute_difference_in_changes_between_members_as_percent_of_their_mean_size": 46.6}, "HSE06, relaxed against r²SCAN": {"on_each_member's_sign": {"agree": 7, "disagree": 0}, "on_each_pair's_order": {"agree": 18, "disagree": 0, "too_close_to_tell": 3}, "mean_difference": 0.29, "mean_absolute_difference_as_percent_of_the_mean_size": 29.5, "mean_absolute_difference_in_changes_between_members_as_percent_of_their_mean_size": 24.6}}}, {"quantity": "the energy of the lowest two hydroxyls over the lowest whole molecule's, in eV", "methods_and_checks": ["Plane-wave PAW DFT in our DFT code, in periodic amorphous cells of about 72 metal atoms that a learned potential quenched and r²SCAN relaxed. r²SCAN found the structures, and the hybrids are single points there. DD-PBE0 has 1/ε∞ of exact exchange, and HISS is a double range-separated hybrid. Each site is an O that was chosen beside its cell's widest void. \"HSE06, relaxed\" is no single point, but has each structure converged again in HSE06. At each charge DFT relaxed starting structures about the site. Where a first round of those gave a form of the wanted sort, with an even number of electrons, a learned potential proposed more. The lowest form of that sort was taken, which needn't be the lowest in the cell. Where hops were searched, it then settled, step by step, into any lower minimum that it reaches with its charge kept, either over less than 0.2 eV or, if that minimum is no hop away, by a way no higher than its lowest hop. The film wasn't annealed about it. Only the neutral molecule was searched, whole or split into two hydroxyls. For those, each H in turn was also tried on every O within 6 Å of the chosen one, so they needn't be neighbours. The first starts lay within about 3.5 Å of the chosen O, and were followed wherever they relaxed to. No dispersion correction was added, which would lower a molecule's energy in the film. Its turning and rattling are treated as harmonic vibrations, which is crude in a wide void. A formation energy counts from the free molecule at rest. A site that has no such form, as one that traps nothing, has no value. At 30 sites of ten such defects in three compositions, r²SCAN's search was repeated with up to twice the starts and other random shakes. Of their 55 forms, 51 kept their energy within 0.05 eV. The other four differed by 0.3 to 0.5 eV (20 to 35% of r²SCAN's mean gap), two each way, so a search can miss a lower form. In cells four times as large, relaxed again in r²SCAN at the lower cutoff and with no new search, 55 formation energies moved by 0.13 eV, and 39 levels by 0.12 (root mean squares; both about 9% of that gap). Those of charged added O, of two holes and of two trapped electrons moved by up to 0.5. At the same structures, 16 r²SCAN levels differed in VASP by 0.04 eV, and 47 formation energies by 0.08 (root mean squares; 3 and 6% of that gap). No energy or level of this defect in an amorphous film was compared with a measurement, so those and their trends with composition are unchecked. In crystals, the enthalpies of making Zn(OH)₂, GaOOH and In(OH)₃ from their metals' oxides and water vapour were compared with measured ones, at 298 K and with r²SCAN's harmonic modes. HSE06's were 20% off (0.14 eV for each H₂O; a root mean square), within our bar of 0.2 eV, DD-PBE0's 19%, HISS's 18% and r²SCAN's 6%. HSE06's changes between metals were off by 97% of the measured changes (0.2 eV), which misses our bar of 50%, mostly as it binds GaOOH's water too weakly. The other hybrids' were about as far off, and r²SCAN's by 25%."], "members": [{"member": "cell 1, site 110", "r²SCAN": -0.74, "HSE06": -0.71, "DD-PBE0": -0.78, "HISS": -0.8, "HSE06, relaxed": -0.72}, {"member": "cell 2, site 140", "note": "Its defect led to a lower form of the cell.", "r²SCAN": -0.35, "HSE06": -0.42, "DD-PBE0": -0.48, "HISS": -0.51, "HSE06, relaxed": -0.42}, {"member": "cell 3, site 99", "note": "Its defect led to a lower form of the cell.", "r²SCAN": -0.51, "HSE06": -0.51, "DD-PBE0": -0.54, "HISS": -0.53, "HSE06, relaxed": -0.51}, {"member": "cell 4, site 80", "r²SCAN": -0.23, "HSE06": -0.23, "DD-PBE0": -0.31, "HISS": -0.48, "HSE06, relaxed": -0.22}, {"member": "cell 5, site 115", "r²SCAN": -0.22, "HSE06": -0.24, "DD-PBE0": -0.24, "HISS": -0.27, "HSE06, relaxed": -0.24}, {"member": "cell 6, site 88", "r²SCAN": -0.15, "HSE06": -0.14, "DD-PBE0": -0.14, "HISS": -0.1, "HSE06, relaxed": -0.14}, {"member": "cell 7, site 93", "note": "Its defect led to a lower form of the cell.", "r²SCAN": -0.72, "HSE06": -0.72, "DD-PBE0": -0.76, "HISS": -0.85, "HSE06, relaxed": -0.72}], "agreement": {"margin": 0.05, "all methods": {"on_each_member's_sign": {"agree": 7, "disagree": 0}, "on_each_pair's_order": {"agree": 16, "disagree": 0, "too_close_to_tell": 5}}, "HSE06 against r²SCAN": {"on_each_member's_sign": {"agree": 7, "disagree": 0}, "on_each_pair's_order": {"agree": 19, "disagree": 0, "too_close_to_tell": 2}, "mean_difference": -0.00714, "mean_absolute_difference_as_percent_of_the_mean_size": 4.5, "mean_absolute_difference_in_changes_between_members_as_percent_of_their_mean_size": 11.8}, "DD-PBE0 against r²SCAN": {"on_each_member's_sign": {"agree": 7, "disagree": 0}, "on_each_pair's_order": {"agree": 19, "disagree": 0, "too_close_to_tell": 2}, "mean_difference": -0.0471, "mean_absolute_difference_as_percent_of_the_mean_size": 12.0, "mean_absolute_difference_in_changes_between_members_as_percent_of_their_mean_size": 18.0}, "HISS against r²SCAN": {"on_each_member's_sign": {"agree": 7, "disagree": 0}, "on_each_pair's_order": {"agree": 16, "disagree": 0, "too_close_to_tell": 5}, "mean_difference": -0.0886, "mean_absolute_difference_as_percent_of_the_mean_size": 24.7, "mean_absolute_difference_in_changes_between_members_as_percent_of_their_mean_size": 41.3}, "HSE06, relaxed against r²SCAN": {"on_each_member's_sign": {"agree": 7, "disagree": 0}, "on_each_pair's_order": {"agree": 19, "disagree": 0, "too_close_to_tell": 2}, "mean_difference": -0.00714, "mean_absolute_difference_as_percent_of_the_mean_size": 4.5, "mean_absolute_difference_in_changes_between_members_as_percent_of_their_mean_size": 11.1}}}]}